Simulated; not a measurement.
{"material": "P6₃/mmc Ti(0001) on P6₃/mmc NiSb(10-10)", "family": "joints between two conductors", "design": {"substrate": "NiSb", "film": "Ti", "fit": 1}, "method": "One abrupt interface between two stoichiometric slabs in vacuum, at 0 K, with the film strained to the substrate. Indices are on the axes of each space group's standard setting. Each crystal was relaxed beforehand in r²SCAN+rVV10 in VASP. The learned potential PET-MAD ranked its faces and endings, and with D3 chose the arrangement, and but for magnetic metals and some other magnets set the film's thinning and inner displacements and each slab's far face, which DFT holds as they are. r²SCAN+rVV10 in our DFT code (PAW, 480 eV, dipole correction) relaxed up to 6 Å on each side of the interface, and the same atoms of each slab alone, for up to three pairs of endings. The values are those of the pair with the highest work of separation less the cost of its two cuts, which is the potential's less what the bare slabs gain in DFT.", "check_against_measurements": {"summary": "The works were compared with published values for 30 pairs. The 6 pairs of solid elements, whose values rest on estimated surface energies, were 0.27 J/m² off (root mean square), but the 24 of a metal on a carbide, nitride or boride, mostly measured as liquid drops and then raised by 28% (the median by which the solid metals' calculated surface energies exceed their liquids' measured surface tensions), were 1.3 J/m² too high on average, and their differences hardly beat predicting none (1.15 against 1.26 J/m²). The work functions of 41 faces, nearly all of elements, were 0.31 eV off, and 0.11 eV too low on average. Works between other compounds, and the distance, are unchecked. About a fifth of the library was added after this comparison: most of its magnets, ordered alloys and semimetals, every crystal of over 24 atoms, and those with Pr, Nd or a noble gas.", "properties": {"work of separation": {"bar": "missed, with an error in a change of 1.18 J/m², against a bar of 0.45 and 1.44 for predicting no change", "least_change_taken_as_resolved": "1.45 J/m²"}, "contact potential": {"bar": "missed, with an error in a change of 0.41 eV, against a bar of 0.30 and 0.82 for predicting no change", "least_change_taken_as_resolved": "0.45 eV"}}}, "warnings": ["Nothing tests how far the two crystals would react in time, or whether this interface could be grown. Other faces, endings or oxygen contents can give very different values."], "caution": "Some of these results are doubtful; see the notes after them.", "substrate": {"formula": "NiSb", "space_group": "P6_3/mmc", "lattice_lengths_A": [3.915, 3.915, 5.102], "face": "(10-10)", "cells_in_the_ending": 1, "outer_planes_before_relaxing": "Sb, Ni₂ at 1.1 Å, Sb at 2.3 Å", "on_the_relaxed_bare_face": "each element's outermost atom lies at a depth of 0.0 Å for Sb and 1.1 Å for Ni", "bare_work_function_eV": 4.76}, "film": {"formula": "Ti", "space_group": "P6_3/mmc", "lattice_lengths_A": [2.93, 2.93, 4.638], "face": "(0001)", "cells_in_the_ending": 1, "outer_planes_before_relaxing": "Ti, Ti at 2.3 Å", "note": "The lattice lengths are the unstrained crystal's, and the bare levels the strained film's.", "bare_work_function_eV": 4.67}, "fit": "8 cells of Ti(0001) on 3 of NiSb(10-10), with [1-100] along [0001], in 59.9 Å² and 88 atoms; the film is strained by +0.5% and +0.2% in the plane and −0.1% along its normal", "values": {"work_of_separation_J_per_m2": 2.99, "shortest_distance_across_A": 2.46, "contact_potential_eV": -0.09}, "standard_errors": {}, "definitions": {"work_of_separation_J_per_m2": "The energy to part the interface into two relaxed slabs, with the film still strained.", "shortest_distance_across_A": "The shortest distance between an atom of the substrate and one of the film.", "contact_potential_eV": "The film's work function less the substrate's, on the bare faces that join."}, "search": ["the learned potential PET-MAD, with D3's dispersion, relaxed 32 placings, and has a work of separation of 3.42 J/m² for this one", "NiSb ends, before relaxing and in one cell of its face, in Sb, Ni₂ at 1.1 Å, Sb at 2.3 Å", "Ti ends, before relaxing and in one cell of its face, in Ti, Ti at 2.3 Å"], "other_endings": [], "bonding": "shortest distance across 2.46 Å (Ti–Ni, the film's atom first); contacts within 1.17 times their covalent radii and 0.7 Å of both atoms' shortest: Ti–Ni 30.0 per nm² at 2.46–3.22 Å, Ti–Sb 25.0 per nm² at 2.67–3.38 Å", "structure": {"cell_A": [[0.0, 5.102, 0.0], [-11.744, 0.0, 0.0], [0.0, 0.0, 38.4]], "symbols": "Sb Ni Ni Sb Sb Ni Ni Sb Sb Ni Ni Sb Sb Ni Ni Sb Sb Ni Ni Sb Sb Ni Ni Sb Sb Ni Ni Sb Sb Ni Ni Sb Sb Ni Ni Sb Sb Ni Ni Sb Sb Ni Ni Sb Sb Ni Ni Sb Ti Ti Ti Ti Ti Ti Ti Ti Ti Ti Ti Ti Ti Ti Ti Ti Ti Ti Ti Ti Ti Ti Ti Ti Ti Ti Ti Ti Ti Ti Ti Ti Ti Ti Ti Ti Ti Ti Ti Ti", "substrate_atoms": 48, "positions_from_the_learned_potential_A": [[-7.83, 1.27, 7.64], [-5.87, 0.03, 8.8], [-5.87, 2.52, 8.8], [-3.92, 3.83, 9.72], [-5.87, 1.28, 11.0], [-3.92, 5.09, 12.07], [-3.91, 2.56, 12.08], [-5.87, 3.83, 13.19], [-7.83, 1.28, 14.32], [-5.88, 0.01, 15.42], [-5.85, 2.56, 15.48], [-3.91, 3.87, 16.55], [-5.85, 1.28, 17.71], [-7.85, 0.03, 18.85], [-7.83, 2.49, 18.87], [-5.87, 3.84, 19.79], [-3.91, 1.27, 7.64], [-1.96, 0.03, 8.8], [-1.96, 2.52, 8.8], [-0.0, 3.83, 9.72], [-1.96, 1.28, 11.0], [-0.0, 5.09, 12.07], [-11.74, 2.56, 12.08], [-1.96, 3.83, 13.19], [-3.91, 1.28, 14.32], [-1.94, 0.01, 15.42], [-1.98, 2.56, 15.48], [-0.0, 3.84, 16.56], [-1.97, 1.28, 17.71], [-3.91, 0.03, 18.76], [-3.92, 2.18, 20.15], [-1.95, 3.84, 19.8], [-11.74, 1.27, 7.64], [-9.79, 0.03, 8.8], [-9.79, 2.52, 8.8], [-7.83, 3.83, 9.72], [-9.79, 1.28, 11.0], [-7.83, 5.09, 12.07], [-7.83, 2.56, 12.08], [-9.79, 3.83, 13.19], [-11.74, 1.28, 14.32], [-9.79, 5.1, 15.43], [-9.79, 2.56, 15.43], [-7.82, 3.84, 16.56], [-9.79, 1.27, 17.66], [-11.72, 0.03, 18.85], [-11.74, 2.49, 18.87], [-9.79, 3.8, 19.67], [-5.39, 2.59, 30.76], [-3.91, 3.44, 28.59], [-5.38, 2.59, 26.24], [-3.91, 3.53, 24.22], [-5.28, 2.84, 22.24], [-8.33, 2.59, 30.76], [-6.85, 3.44, 28.59], [-8.32, 2.59, 26.24], [-7.03, 3.53, 24.13], [-8.03, 3.82, 21.67], [-6.86, 0.04, 30.76], [-5.38, 0.89, 28.59], [-6.85, 0.04, 26.24], [-5.43, 0.73, 23.88], [-6.72, 1.22, 20.96], [-11.26, 2.59, 30.76], [-9.79, 3.44, 28.59], [-11.25, 2.59, 26.24], [-9.78, 3.56, 23.88], [-11.54, 3.82, 21.67], [-9.8, 0.04, 30.76], [-8.32, 0.89, 28.59], [-9.79, 0.04, 26.24], [-8.28, 1.08, 23.46], [-9.79, 1.23, 20.94], [-2.46, 2.59, 30.76], [-0.98, 3.44, 28.59], [-2.45, 2.59, 26.24], [-0.78, 3.53, 24.12], [-2.54, 2.83, 22.24], [-0.99, 0.04, 30.76], [-11.25, 0.89, 28.59], [-0.98, 0.04, 26.24], [-11.29, 1.07, 23.47], [-1.1, 1.21, 20.96], [-3.92, 0.04, 30.76], [-2.45, 0.89, 28.59], [-3.91, 0.04, 26.24], [-2.39, 0.73, 23.88], [-3.91, 0.16, 21.52]], "relaxed_positions_A": [[-7.83, 1.27, 7.64], [-5.87, 0.03, 8.8], [-5.87, 2.52, 8.8], [-3.92, 3.83, 9.72], [-5.87, 1.28, 11.0], [-3.92, 5.09, 12.07], [-3.91, 2.56, 12.08], [-5.87, 3.83, 13.19], [-7.83, 1.28, 14.32], [-5.89, 0.01, 15.42], [-5.85, 2.57, 15.49], [-3.91, 3.87, 16.58], [-5.86, 1.28, 17.71], [-7.86, 0.03, 18.9], [-7.81, 2.5, 18.86], [-5.85, 3.84, 19.81], [-3.91, 1.27, 7.64], [-1.96, 0.03, 8.8], [-1.96, 2.52, 8.8], [-0.0, 3.83, 9.72], [-1.96, 1.28, 11.0], [-0.0, 5.09, 12.07], [-11.74, 2.56, 12.08], [-1.96, 3.83, 13.19], [-3.91, 1.28, 14.32], [-1.94, 0.01, 15.42], [-1.98, 2.57, 15.49], [-0.01, 3.85, 16.6], [-1.96, 1.28, 17.71], [-3.91, 0.08, 18.79], [-3.91, 2.15, 20.28], [-1.98, 3.84, 19.81], [-11.74, 1.27, 7.64], [-9.79, 0.03, 8.8], [-9.79, 2.52, 8.8], [-7.83, 3.83, 9.72], [-9.79, 1.28, 11.0], [-7.83, 5.09, 12.07], [-7.83, 2.56, 12.08], [-9.79, 3.83, 13.19], [-11.74, 1.28, 14.32], [-9.79, 5.09, 15.46], [-9.79, 2.56, 15.45], [-7.82, 3.85, 16.6], [-9.79, 1.26, 17.68], [-11.71, 0.03, 18.9], [-11.76, 2.5, 18.86], [-9.79, 3.77, 19.73], [-5.39, 2.61, 30.83], [-3.91, 3.47, 28.66], [-5.38, 2.61, 26.3], [-3.91, 3.51, 24.28], [-5.28, 2.82, 22.27], [-8.33, 2.61, 30.83], [-6.85, 3.47, 28.66], [-8.32, 2.61, 26.3], [-7.03, 3.53, 24.18], [-8.02, 3.84, 21.72], [-6.86, 0.06, 30.83], [-5.38, 0.92, 28.66], [-6.85, 0.06, 26.3], [-5.46, 0.74, 23.98], [-6.77, 1.2, 21.09], [-11.26, 2.61, 30.83], [-9.79, 3.47, 28.66], [-11.25, 2.61, 26.3], [-9.79, 3.61, 23.95], [-11.56, 3.84, 21.72], [-9.8, 0.06, 30.83], [-8.32, 0.92, 28.66], [-9.79, 0.06, 26.3], [-8.3, 1.12, 23.54], [-9.79, 1.22, 21.07], [-2.46, 2.61, 30.83], [-0.98, 3.47, 28.66], [-2.45, 2.61, 26.3], [-0.8, 3.53, 24.18], [-2.55, 2.82, 22.27], [-0.99, 0.06, 30.83], [-11.25, 0.92, 28.66], [-0.98, 0.06, 26.3], [-11.28, 1.12, 23.54], [-1.05, 1.2, 21.09], [-3.92, 0.06, 30.83], [-2.45, 0.92, 28.66], [-3.91, 0.06, 26.3], [-2.37, 0.74, 23.98], [-3.91, 0.09, 21.62]], "largest_force_eV_per_A": 0.032}, "notes_on_the_results": {"warnings": ["The joined cell has rearranged, moving an atom of Ni in NiSb by 1.5 Å and an atom of Ti in Ti by 1.3 Å, and another search could end elsewhere.", "The crystals have begun to react or mix, and the values include that. These atoms have lost at least half of their shortest bonds to their own crystal, and are bonded to the other: 1 Ni of NiSb (from Sb to Ti).", "In the joined cell, through much of the slab of Ti, some distances between neighbours have changed by about 0.3 Å beyond any strain, so it may no longer have the structure that is named."]}, "run_times": ["structure search with the learned potential PET-MAD and D3 (88 atoms): 126 s on 16 vCPUs (AMD EPYC).", "r²SCAN+rVV10 relaxation of a slab in our DFT code, 3 runs (40 to 88 atoms): 56 to 265 s each on 16 vCPUs (AMD EPYC, Intel Xeon).", "r²SCAN+rVV10 single point of a slab in our DFT code, 3 runs (40 to 88 atoms): 52 to 272 s each on 16 vCPUs (AMD EPYC, Intel Xeon)."]}